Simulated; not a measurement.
{"formula": "SrFe4P12", "space_group": "Im-3", "property": "Bader charges", "method": {"name": "r²SCAN, with Bader's analysis of the density", "program": "our DFT code", "known_error": "In our tests on over 100 crystals, our DFT code's and VASP's mean charges of an element differed by 0.01 e in the median, and by about 0.3 e at most, in perchlorates, where our DFT code's match a calculation with all the electrons."}, "notes": ["A Bader charge is not an oxidation state: in a salt it's usually smaller, and in an alloy it also counts how the atoms share the space.", "Our own script averages the atoms' charges, and gives any maximum of the density on a bond between two like atoms of a non-metal or metalloid to those atoms.", "Electrons between the atoms, as in an electride, count as an atom's unless the density has a maximum there.", "The remaining notes are on the crystal's structure and ground state.", "r²SCAN puts the magnetic metals Cr, Fe and Co too low in energy beside many of their compounds, so one that has been made can seem unstable, most of all where that element is among its competing phases."], "caution": "The crystal's structure or ground state is in some doubt; see the notes after the results.", "values": {"mean_charges_e": {"Sr": 1.37, "Fe": 0.34, "P": -0.23}, "mean_basin_volumes_Å3": {"Sr": 15.0, "Fe": 10.2, "P": 15.3}}, "structure": {"cell": {"a": 7.821}, "sites": [["Sr", "2a", 0, 0, 0], ["Fe", "8c", 0.25, 0.25, 0.25], ["P", "24g", 0, 0.1498, 0.3544]], "relaxed_in": "r²SCAN", "starting_structure": "a guess, made by putting other elements into another crystal's structure, and relaxing or resizing it with learned potentials"}, "ground_state": {"method": "r²SCAN", "program": "our DFT code", "energy_above_hull_meV_per_atom": 38, "magnetic_order": "ferromagnetic"}, "notes_on_the_results": {"notes": ["The remaining notes are on the crystal's structure and ground state.", "DFT often gives a metal weak moments that the real one lacks, so this one's may not be real."]}, "run_times": {"this_property": ["Our DFT code, r²SCAN single point with Bader charges (17 atoms, 8×8×8 k-mesh, spin-polarised): 31 s on 16 vCPUs (AMD EPYC)."]}}